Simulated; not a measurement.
{"formula": "Li2CeN2", "space_group": "P-3m1", "property": "effective masses", "method": {"name": "r²SCAN without spin–orbit coupling or phonons, as the bare bands' conductivity masses, averaged over each edge's carriers at 300 K", "program": "The DFT code and BoltzTraP2 26.3.1"}, "notes": ["A carrier's mass is the harmonic mean over directions.", "The distance to the next band is the least at one k-point, among the states within 0.1 eV of the edge.", "Coordinates of k are in the reciprocal axes of the conventional cell.", "The remaining notes are on the crystal's structure and ground state.", "The gap in r²SCAN is typically 20 to 30% too narrow, by our tests."], "caution": "Some of these results are doubtful; see the notes after them.", "structure": {"cell": {"a": 3.575, "c": 5.44}, "sites": [["Li", "2d", "1/3", "2/3", 0.396], ["Ce", "1a", 0, 0, 0], ["N", "2d", "1/3", "2/3", 0.7726]], "relaxed_in": "r²SCAN", "starting_structure": "a calculated one from the Materials Project"}, "values": {"electron_mass_mₑ": 11, "electron_masses_by_direction_mₑ": {"in the ab plane": 14, "along c": 8.0}, "electron_density_of_states_mass_mₑ": 15, "effective_density_of_conduction_states_at_300_K_per_cm3": 1.4e+21, "conduction_bottom_at": "A", "distance_to_the_next_conduction_band_eV": 0.28, "hole_mass_mₑ": 1.1, "hole_masses_by_direction_mₑ": {"in the ab plane": 1.1, "along c": 1.1}, "hole_density_of_states_mass_mₑ": 1.7, "effective_density_of_valence_states_at_300_K_per_cm3": 5.4e+19, "valence_top_at": "K", "distance_to_the_next_valence_band_eV": 0.71}, "ground_state": {"method": "r²SCAN", "program": "dft", "energy_above_hull_meV_per_atom": 0, "magnetic_order": "none"}, "notes_on_the_results": {"notes": ["HSE06 puts the conduction bottom near k = (0.17, 0.17, 0.5), so the electrons' masses may differ from these.", "The gap of these bands, 1.44 eV, is well under HSE06's with spin–orbit coupling, 2.67, so their edges may be other states than the real ones, or have other shapes.", "The conduction band may be cerium's 4f, which r²SCAN misplaces."], "on_the_method": {"known_error": "We have no test on bands as narrow as its electrons', whose masses depend strongly on the functional, and whose real carriers often hop as small polarons."}}, "run_times": {"this_property": ["r²SCAN single point with band energies, 5 runs (5 atoms, 240 k-points): from 5 s (bands at 101 k-points) to 7 s (bands at 294 k-points) on 4 vCPUs (AMD EPYC), summing to 28 s.", "BoltzTraP2, band interpolation and Boltzmann transport (5 atoms, 7 bands, 505 irreducible k-points): 15 s on 4 vCPUs (AMD EPYC).", "Together these used 2.9 vCPU-minutes."]}}